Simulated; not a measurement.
{"formula": "La4AsPS2", "space_group": "P2/m", "property": "orbital make-up of the electronic states", "method": {"name": "r²SCAN+rVV10, with Löwdin's projections of the states", "program": "our DFT code", "known_error": "In our tests on 61 crystals, our DFT code and VASP agreed within 0.05 eV on a centre and 1 point on a share nine times in ten, but another choice of orbitals often changes a share by 10 to 60% of itself, and typically moves a centre by 0.1 eV, or by 0.3 for an early metal's d and 0.7 for a metal's p."}, "notes": ["Our DFT code projects the states on free atoms' orbitals, made orthogonal by Löwdin's method, and our own script averages over energy, so counts and shares are approximate.", "A shell's centre is the mean energy of the middle 80% of its filled states, over all its element's atoms, and its marks are the means around their 10% and 90% points. Its count includes its share of the bonds, so a formally empty shell has one too.", "Energies are from the Fermi level, and states are counted down to −12 eV, or −17 for La 5d, As 4s, As 4p, P 3p and S 3p. A shell may have gaps between its marks, so its centre is a mean and needn't be a level. Weight in a distant band can pull a mark far out, and the centre too.", "Densities of states are of both spins, and are converged to about 5%, except beside narrow peaks and in dips. Those at the Fermi level are averaged over about 0.1 eV, so beside a steep edge they take in its tail.", "The rest of the states lies in shells that aren't named, such as most elements' outer s, or in no orbital, as between the atoms. Most metals' empty p shells aren't projected on, so their neighbours' counts and shares take in part of that weight.", "The d shell of La is wide enough to take in part of the neighbours' states, so its weight in the filled states and at the Fermi level can be too high.", "The f shell of La is empty in the free atom, so its count is mixed in from other states, and its weight in the filled states and at the Fermi level depends much on the projection."], "values": {"filled_shells": {"La 5d": {"electrons_per_atom": 2.0, "centre_eV": null, "lower_mark_eV": null, "upper_mark_eV": -0.4}, "La 4f": {"electrons_per_atom": 0.2, "centre_eV": -2.41, "lower_mark_eV": -5.0, "upper_mark_eV": -0.2}, "As 4s": {"electrons_per_atom": 1.4, "centre_eV": -10.49, "lower_mark_eV": -10.5, "upper_mark_eV": -10.4}, "As 4p": {"electrons_per_atom": 3.7, "centre_eV": -2.51, "lower_mark_eV": -3.3, "upper_mark_eV": -2.1}, "P 3p": {"electrons_per_atom": 3.8, "centre_eV": -2.58, "lower_mark_eV": -3.3, "upper_mark_eV": -2.2}, "S 3p": {"electrons_per_atom": 4.6, "centre_eV": -4.44, "lower_mark_eV": -4.9, "upper_mark_eV": -3.4}}, "states_at_the_fermi_level_per_eV_per_atom": 0.36, "mean_states_per_eV_per_atom_in_ranges_from_the_fermi_level": {"−1.5 to 0 eV": 0.17, "−0.3 to 0 eV": 0.35, "0 to 0.3 eV": 0.38, "0 to 1.5 eV": 0.69}, "shares_at_the_fermi_level_percent": {"La 5d": 74, "La 4f": 13, "S 3p": 4, "As 4p": 3, "P 3p": 2, "the rest": 5}, "states_at_the_fermi_level_per_eV_per_atom_of_its_element": {"La 5d": 0.53, "La 4f": 0.094, "As 4s": 0.001, "As 4p": 0.075, "P 3p": 0.064, "S 3p": 0.05}}, "structure": {"cell": {"a": 7.313, "b": 4.245, "c": 7.356, "beta": 109.56}, "sites": [["La", "2m", 0.2471, 0, 0.7455], ["La", "2n", 0.2498, 0.5, 0.2535], ["As", "1a", 0, 0, 0], ["P", "1f", 0, 0.5, 0.5], ["S", "1e", 0.5, 0.5, 0], ["S", "1g", 0.5, 0, 0.5]], "relaxed_in": "r²SCAN+rVV10", "starting_structure": "a calculated one from the Alexandria database"}, "ground_state": {"method": "r²SCAN+rVV10", "program": "our DFT code", "energy_above_hull_meV_per_atom": 3, "magnetic_order": "none"}, "notes_on_the_results": {"notes": ["Part of La 5d lies far down, among the s bands, which pull its lower mark down to −8.9 eV, and can pull its centre too, which comes out at −3.22 eV, so neither is given as a value.", "Within 1.5 eV of the Fermi level the density of states, per eV and atom and averaged over about 0.1 eV, is highest (1.11) at the upper end of that range. Unaveraged, it is under 0.002, as in a gap or a very light band, from about −1.76 to −1.31 eV."]}, "run_times": {"this_property": ["Our DFT code, r²SCAN+rVV10 single point with density of states (8 atoms, 225 k-points, 1,600-point k-mesh for the density of states): 39 s on 16 vCPUs (AMD EPYC)."]}}